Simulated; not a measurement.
{"material": "amorphous Ti₇₅La₂₅ oxide", "nominal_atomic_percent": {"La": 8.7, "O": 65.22, "Ti": 26.09}, "how_its_cells_were_made": "The learned potential PET-MAD-S 1.6 cooled 6 melts of about 100 atoms (starting temperature 3300 to 3700 K) at 73 to 80 K/ps, with its pressure corrected to DFT's, to 45% of their starting temperature, and then to 300 K in a few ps. VASP, in r²SCAN+rVV10 without spin, then relaxed each glass's atoms and volume at 0 K. Springs kept the hot anions from pairing. So fast a quench leaves more disorder than a real glass has, and the composition may really crystallise or unmix.", "cell": "Number 6 of 6. One cell's values scatter about the glass's.", "atoms_in_the_cell": {"La": 8, "O": 64, "Ti": 26}, "structure": {"method": "A learned potential's quench, last relaxed in r²SCAN+rVV10 by our DFT code.", "cubic_cell_side_angstrom": 10.727, "positions_angstrom": {"La": [[4.27, 7.44, 2.06], [9.14, 9.27, 9.24], [2.42, 9.92, 10.08], [6.87, 1.99, 9.13], [6.43, 0.03, 2.4], [10.7, 2.29, 7.96], [0.73, 3.33, 4.59], [6.52, 4.14, 1.81]], "O": [[1.08, 5.65, 2.94], [0.61, 3.35, 2.0], [4.76, 1.92, 3.18], [2.02, 1.11, 3.89], [2.64, 7.9, 3.68], [10.06, 1.35, 0.86], [9.76, 7.83, 7.3], [8.96, 0.6, 7.96], [4.0, 0.87, 9.67], [6.45, 8.27, 2.33], [0.62, 1.45, 5.98], [5.56, 2.4, 0.41], [0.09, 7.47, 5.19], [1.08, 6.61, 7.97], [2.58, 7.13, 10.41], [8.19, 7.55, 0.15], [8.97, 2.92, 9.43], [4.62, 9.71, 6.61], [8.17, 8.1, 4.1], [10.18, 1.2, 3.47], [6.45, 3.58, 4.44], [2.04, 4.04, 10.6], [2.99, 2.39, 1.39], [3.25, 5.42, 8.54], [5.44, 6.9, 10.72], [9.58, 4.62, 6.32], [3.8, 5.15, 1.43], [4.16, 10.31, 4.2], [0.1, 9.4, 0.21], [2.99, 3.87, 3.74], [5.53, 5.76, 3.2], [7.54, 9.29, 6.62], [8.05, 6.03, 2.49], [8.71, 5.96, 8.75], [1.63, 0.39, 1.41], [6.8, 0.37, 4.71], [9.0, 4.03, 1.15], [1.76, 9.6, 5.65], [2.79, 7.47, 6.43], [7.39, 5.88, 5.47], [4.21, 4.8, 6.07], [8.58, 2.25, 5.84], [0.48, 9.47, 3.22], [6.84, 3.78, 7.21], [4.07, 10.15, 1.61], [4.38, 8.71, 8.95], [0.92, 9.45, 8.26], [4.37, 2.1, 5.86], [4.73, 3.28, 8.82], [1.47, 4.37, 6.51], [9.41, 4.03, 3.59], [7.65, 2.02, 2.25], [1.39, 1.56, 9.69], [6.37, 0.68, 7.18], [5.63, 6.13, 8.34], [8.65, 9.79, 1.8], [5.15, 7.8, 4.75], [0.06, 4.58, 8.82], [6.79, 10.39, 9.54], [7.07, 8.09, 8.6], [9.63, 10.15, 5.48], [10.1, 7.31, 2.33], [7.21, 4.79, 10.27], [10.67, 5.7, 0.31]], "Ti": [[3.95, 2.45, 10.35], [2.43, 4.32, 2.04], [7.82, 4.0, 5.65], [6.04, 9.53, 8.12], [8.89, 8.5, 5.68], [1.4, 5.57, 9.9], [3.29, 0.77, 2.61], [10.07, 5.85, 7.53], [3.68, 8.74, 5.21], [10.46, 10.32, 1.69], [9.93, 5.36, 2.23], [9.15, 4.57, 10.07], [2.64, 5.62, 6.84], [1.13, 2.04, 0.68], [1.02, 8.32, 6.9], [5.2, 0.46, 5.59], [4.62, 3.26, 4.53], [5.21, 4.52, 7.62], [0.81, 7.6, 3.55], [0.7, 0.12, 4.74], [8.14, 0.53, 6.26], [4.18, 6.98, 9.39], [7.04, 6.6, 9.7], [6.65, 6.82, 4.15], [9.38, 2.41, 2.37], [8.25, 7.9, 1.96]]}}, "density": {"method": "The volume that VASP's r²SCAN+rVV10 gave after the learned potential's quench.", "known_error": "It was 4% from the measured density (root mean square) in 45 oxide glasses and dense films.", "g_per_cm3": 4.55}, "thermal_conductivity": {"method": "Calculated by the harmonic theory of Allen and Feldman, in r²SCAN+rVV10 without spin, by our plane-wave PAW DFT code. That relaxed the cell's atoms again at its volume, to 0.003 eV/Å, and found its force constants by perturbation theory, at 500 eV and Γ. They were interpolated to 4×4×4 wavevectors, with the long-ranged forces of the Born charges. A mode's diffusivity sums its couplings to the others by the heat flux, and we gave that sum's delta function a Gaussian's standard deviation of 1.2 meV, which is four spacings of the lower half of the modes. The modes have Bose–Einstein statistics, and the structure is frozen at every temperature. Anharmonicity, the long free paths of sound waves, any electrons' heat and a film's interfaces are left out.", "known_error": "It usually reads low, and it failed its check on films. For about 55 bulk oxide glasses at room temperature, it gave a median 0.8 of the measured value, and 0.65 to 1.1 for eight in ten. About a quarter of those were measured as diffusivities, which we multiplied by our own heat capacities. For 19 oxide and nitride films the median was 0.8 too, but that range was 0.5 to 1.6, and it predicted the changes between one laboratory's films no better than assuming none. In–Zn and In–Ga–Zn oxides read 0.45 to 0.75, and no oxide of Hf or Zr could be checked. Other temperatures are nearly unchecked, and the cold values can be much lower still, as Si₃N₄'s was at 100 K.", "cautions": ["Some of these results are doubtful; see the notes after them."], "at_300_k_w_per_m_k": 0.939, "along_x_y_and_z_at_300_k_w_per_m_k": [1.01, 0.975, 0.836], "by_temperature_w_per_m_k": {"100 K": 0.43, "150 K": 0.621, "200 K": 0.763, "250 K": 0.865, "300 K": 0.939, "400 K": 1.03, "500 K": 1.08, "600 K": 1.12}, "notes_on_the_results": {"cautions": ["In this cell, some interpolated modes away from Γ are imaginary, and are left out."]}}, "dielectric_response": {"method": "Perturbation theory in r²SCAN+rVV10 by our DFT code, on a shifted 2×2×2 mesh, with the ions' part from the harmonic modes at Γ. One soft mode can dominate that part in a cell.", "known_error": "These weren't themselves checked against measurements. In 356 oxide cells both constants were a median 2% above those of a method in VASP, whose static constant erred by about 25% against measured oxides. That one was 1.6 to 1.8 times too high for five of nine films with much La or Zr, and only 0.4 to 0.6 of the four highest measured constants, those of Nb₂O₅, SrTa₂O₆, LaLuO₃ and a bismuth borate.", "electronic_dielectric_constant": 4.98, "static_dielectric_constant": 28.5, "mean_born_charges_e": {"La": 4.5, "O": -2.58, "Ti": 4.96}}, "run_times": ["r²SCAN+rVV10 relaxation, perturbation theory with a field and Allen–Feldman sums in our DFT code (98 atoms): 543 s on 16 vCPUs (AMD EPYC)."]}